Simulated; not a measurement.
{"formula": "Rb2CoF4", "space_group": "I4/mmm", "property": "surface energy and band edges", "of": {"face": "(1 1 4)", "termination": "RbF, with half a plane of F at 0.20 Å and Co at 1.31 Å beneath it as cut"}, "method": {"name": "r²SCAN+U (U = 2.3 eV on Co) on a slab, with HSE06 for the band edges that are marked so", "program": "dft", "known_error": "Magnets with a gap are untested, and on ten faces of other crystals ionisation energies were on average 0.8 eV too low in r²SCAN and 0.4 eV off in HSE06, and up to 1.7 and 1.1 too low. No slab in those tests had a U."}, "notes": ["The slab was started in the crystal's magnetic order, and no other was tried at the face.", "The band edges are the crystal's own, and leave out the face's states in the gap.", "The moments are sizes, for each element's outermost atoms, however deep those lie. Each is within a sphere whose radius is about 0.4 of its atom's shortest bond, so a change in that bond at the face changes the value by that alone.", "The cut isn't flat, but goes round some atoms.", "The cut breaks 22.8 Rb–F (2.83 to 2.93 Å) and 3.8 Co–F (2.07 Å) bonds per nm², for the two new faces together.", "The slab is bare and stoichiometric. A learned potential (PET-OMat) chose its cut and starting positions, from which r²SCAN+U relaxed it, with its middle held. A reconstruction may have been missed.", "The remaining notes are on the crystal's structure and ground state.", "In our tests on five chlorides and bromides, the gap in r²SCAN with a U was up to 1.5 eV too narrow. We have tested no fluoride, whose gap may be several eV too narrow.", "r²SCAN+U can choose the wrong magnetic order, or give one to a crystal that really has none."], "caution": "Some of these results are doubtful; see the notes after them.", "structure": {"cell": {"a": 4.137, "c": 13.717}, "sites": [["Rb", "4e", 0, 0, 0.3539], ["Co", "2a", 0, 0, 0], ["F", "4c", 0, 0.5, 0], ["F", "4e", 0, 0, 0.148]], "relaxed_in": "r²SCAN+U (U = 2.3 eV on Co)", "starting_structure": "a calculated one from the Materials Project", "slab": {"atoms": 70, "thickness_A": 22.3, "surface_cell": {"a": 5.85, "b": 9.48, "gamma": 107.9}}}, "values": {"surface_energy_J_per_m2": 0.46, "ionisation_energy_eV": 5.18, "electron_affinity_eV": 1.28, "ionisation_energy_hse06_eV": 5.7, "electron_affinity_hse06_eV": 0.62, "gap_at_face_eV": 3.79, "filled_surface_states_above_valence_top_eV": 0.1, "tensile_surface_stress_averaged_over_directions_N_per_m": 0.1, "outer_atoms_move_out_from_slab_middle_A": {"Rb": -0.03, "F": -0.11}, "moment_within_spheres_of_topmost_atoms_μB": {"Co": 2.54}, "their_moment_within_spheres_in_the_crystal_μB": {"Co": 2.63}}, "ground_state": {"method": "r²SCAN+U", "program": "dft", "energy_above_hull_meV_per_atom": 0, "magnetic_order": "antiferromagnetic"}, "notes_on_the_results": {"notes": ["In HSE06 the crystal and the slab may have their open shells in different states, so its band edges are less sure.", "In the slab's middle, the orbitals that have a U started from the crystal's own filling. Near its faces they went on from a thinner slab's, which had started from that too. The free atoms were slightly shaken. Some or all of the outer Co ions ended in another filling than the crystal's. The outer ions' other fillings weren't searched, and one may lie lower."]}, "run_times": {"this_property": ["The learned potential PET-OMat, first guess at the structure, which DFT may not use (14 atoms): 11 s on 4 vCPUs (AMD EPYC).", "The learned potential PET-OMat, screening and relaxations of candidate slabs, 4 runs: from 32 s (at most 96 atoms, 1 face) to 4.5 min (at most 96 atoms, 12 faces) on 16 vCPUs (Intel Xeon), summing to 8.2 min.", "r²SCAN+U relaxation in a fixed cell, 9 runs (spin-polarised): from 41 s (14 atoms, 72 k-points, 5 steps) to 11 min (112 atoms, 4 k-points, cell with vacuum, 5 steps) on 16 vCPUs (Intel Xeon), summing to 27 min.", "r²SCAN+U single point, 3 runs (14 atoms, spin-polarised): from 27 s (72 k-points) to 31 s (4×4×4 k-mesh) on 4 vCPUs (Intel Xeon), summing to 86 s.", "r²SCAN+U single point, 9 runs (spin-polarised, cell with vacuum): from 28 s (28 atoms, 9 k-points) to 4.9 min (112 atoms, 6 k-points) on 16 vCPUs (Intel Xeon), summing to 18 min.", "r²SCAN+U single point with band energies, 3 runs (spin-polarised, cell with vacuum): from 3.6 min (42 atoms, 16 k-points, bands at 38 k-points) to 11 min (112 atoms, 6 k-points, bands at 17 k-points) on 16 vCPUs (Intel Xeon), summing to 20 min.", "r²SCAN+U single point with band energies, 2 runs (14 atoms, bands at 1 k-point, spin-polarised): 16 s (24 k-points) and 17 s (30 k-points) on 4 vCPUs (Intel Xeon).", "HSE06 single point with band energies (14 atoms, 24 k-points, bands at 3 k-points, spin-polarised): 37 s on 16 vCPUs (Intel Xeon).", "HSE06 single point, 2 runs (spin-polarised, cell with vacuum): 1.7 h (28 atoms, 9 k-points) and 2.1 h (42 atoms, 6 k-points) on 16 vCPUs (Intel Xeon).", "HSE06 single point (70 atoms, 2 k-points, spin-polarised, cell with vacuum): 1.9 h on 32 vCPUs (Intel Xeon).", "Together these used 140 vCPU-hours.", "These runs were for 3 cuts of its faces together."]}}